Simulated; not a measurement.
{"formula": "Lu2W3O12", "space_group": "Pbcn", "property": "relaxed structure and formation energy", "method": {"name": "r²SCAN", "program": "our DFT code", "known_error": "On oxides and halides in our tests, it missed measured formation enthalpies by 0.07 eV per atom and volumes by 1% on average. Its competing phases and elements may have used one too. Put on one zero, their energies agreed within 0.13 meV per atom in nine of ten, but about one magnetic run in fifty ended in another state."}, "notes": ["The values with spin–orbit coupling rest on a further run, with no atom moved. All the others leave it out. In our tests on six compounds, our DFT code and VASP differed by 0.01 eV per atom on average in the coupling's effect on the formation energy.", "The hull is built from a list of measured and predicted phases of these elements, in the same method. Most of those were relaxed by a learned potential and then loosely by DFT, which in a few left the potential's cell as it was.", "In our tests the cohesive energies of 22 transition metals missed by 0.4 eV per atom on average, and a compound carries its elements' errors in proportion.", "A label such as W1 counts that element's sites, in the structure's order.", "The formation energy is relative to hcp Lu (ferromagnetic in r²SCAN, unlike the real metal; the moments lower that metal by about 25 meV per Lu atom), bcc W and O₂ molecules.", "The relaxed crystal is itself among the listed phases, one from the Materials Project.", "In a wide-gap oxide of Ti, V, Nb, Ta, Mo or W, the gap in r²SCAN is typically 0 to 15% below the measured edge of absorption, by our tests.", "With spin–orbit coupling a gap in r²SCAN is usually too narrow, so it needn't be nearer the real one than the gap without."], "caution": "Some of these results are doubtful; see the notes after them.", "structure": {"cell": {"a": 13.833, "b": 9.913, "c": 10.015}, "sites": [["Lu", "8d", 0.1181, 0.2493, 0.0328], ["W", "4c", 0, 0.9743, 0.25], ["W", "8d", 0.1435, 0.3927, 0.3839], ["O", "8d", 0.0312, 0.3206, 0.4302], ["O", "8d", 0.0616, 0.1285, 0.8672], ["O", "8d", 0.0851, 0.0783, 0.1664], ["O", "8d", 0.1396, 0.4305, 0.9112], ["O", "8d", 0.1645, 0.3607, 0.212], ["O", "8d", 0.237, 0.3201, 0.4818]], "relaxed_in": "r²SCAN", "before_relaxation": {"source": "a calculated one from the Materials Project", "space_group": "Pbcn", "cell": {"a": 13.803, "b": 9.969, "c": 10.089}, "sites": [["Lu", "8d", 0.1217, 0.2488, 0.0391], ["W", "4c", 0, 0.9666, 0.25], ["W", "8d", 0.1444, 0.3982, 0.3863], ["O", "8d", 0.0254, 0.3319, 0.4245], ["O", "8d", 0.0631, 0.1368, 0.8698], ["O", "8d", 0.0861, 0.0735, 0.1653], ["O", "8d", 0.1465, 0.4212, 0.9068], ["O", "8d", 0.1742, 0.3563, 0.2164], ["O", "8d", 0.2328, 0.3254, 0.4976]]}}, "values": {"formation_energy_eV_per_atom": -2.831, "energy_above_hull_meV_per_atom": 0, "cohesive_energy_eV_per_atom": 6.75, "band_gap_eV": 5.12, "gap_is_direct": false, "least_direct_gap_eV": 5.13, "density_g_per_cm3": 5.29, "volume_Å3_per_atom": 20.2, "magnetic_order": "none", "formation_energy_with_spin_orbit_eV_per_atom": -2.82, "band_gap_with_spin_orbit_eV": 4.89, "least_direct_gap_with_spin_orbit_eV": 4.89, "dimensions_of_bonding": 3, "is_polar": false, "nearest_neighbours_Å": {"W–O": 1.77, "Lu–O": 2.18}, "neighbours": {"Lu": "6 O at 2.18 to 2.21 Å [LuO₆ octahedron, angles 87 to 95°]", "W1 and W2": "4 O at 1.77 to 1.78 Å [WO₄ tetrahedron]", "O1, O2, O3, O4, O5 and O6": "1 W at 1.77 to 1.78 Å and 1 Lu at 2.18 to 2.21 Å"}, "shortest_distances_of_other_pairs_Å": {"Lu–W": 3.81}, "lowest_mixture_of_other_formulas": [{"formula": "Lu2WO6", "space_group": "P2/c", "share_of_atoms": 0.529, "formation_energy_eV_per_atom": -3.282, "structure_is_from": "the Materials Project"}, {"formula": "WO3", "space_group": "Pbcn", "share_of_atoms": 0.471, "formation_energy_eV_per_atom": -2.313, "structure_is_from": "the Materials Project"}], "energy_above_that_mixture_meV_per_atom": -5}, "notes_on_the_results": {"notes": ["DFT reaches this structure both by itself and after a learned potential has taken the relaxation's first steps. No distortion of lower symmetry was looked for, except any that an order of spins or orbitals brings, so the crystal may be unstable against one.", "Through its 6 O, Lu shares corners with 6 W. Through its 4 O, each W shares corners with 4 Lu.", "Another structure of this formula, one from the Materials Project in space group C2/c, is level with the crystal, and its volume is about 36% smaller.", "No moments survive from a start with parallel spins.", "The band gap is indirect, from Γ to the zone-boundary point k = (0, 0.5, 0). The least direct gap lies at the zone-boundary point k = (0, 0.5, 0). Here k is in the reciprocal axes of the conventional cell.", "Its band edges weren't searched for again with spin–orbit coupling, so its gap with that may be too wide."]}, "run_times": {"relaxation_and_ground_state": ["The learned potential PET-MAD, first guess at the structure, which DFT may not use (68 atoms): 28 s on 4 vCPUs (AMD EPYC).", "Our DFT code, r²SCAN single point, 2 runs (68 atoms): 44 s (4 k-points) and 76 s (8 k-points, spin-polarised) on 4 vCPUs (AMD EPYC).", "Our DFT code, r²SCAN single point, 2 runs (68 atoms): 31 s (36 k-points) and 40 s (8 k-points, spin-polarised) on 16 vCPUs (AMD EPYC).", "Our DFT code, r²SCAN relaxation (68 atoms, 8 k-points, 4 steps): 17 s on 16 vCPUs (AMD EPYC).", "Our DFT code, r²SCAN relaxation (68 atoms, 4 k-points, 5 steps): 2.9 min on 4 vCPUs (Intel Xeon).", "Our DFT code, r²SCAN single point with band energies, 3 runs (68 atoms, 8 k-points): from 25 s (bands at 13 k-points) to 54 s (bands at 34 k-points) on 16 vCPUs (AMD EPYC), summing to 2.1 min.", "Our DFT code, r²SCAN+SOC single point with band energies (68 atoms, 4 k-points, bands at 12 k-points): 1.9 min on 16 vCPUs (AMD EPYC).", "Together these used 1.8 vCPU-hours."]}}